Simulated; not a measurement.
{"material": "Rh(111) on La₂SiO₅(−101) (X1 oxyorthosilicate structure)", "family": "metal films on oxides and halides", "design": {"metal": "Rh(111)", "substrate": "La2SiO5(-101)"}, "interface": "Rh(111) on La₂SiO₅(−101) (X1 oxyorthosilicate structure)", "metal_structure": "fcc", "model": "A clean film on a clean face, at 0 K. It is strained to a common cell with at least six of its atoms to a layer, and never to a smaller one or a multiple of that, even where the two lattices match, so it usually meets the face at many different sites. The work of adhesion is the work to part them, or twice the metal's surface energy if that is less. The contact angle follows from it by the Young–Dupré equation.", "method": "r²SCAN+rVV10 with PAW at 450 eV, in the DFT code. The learned potential PET-MAD searched for the face's reconstruction and the film's placing, and DFT relaxed the lowest that it found, with the ceramic's lower half held and the film's outer layers rigid. There is no dipole correction. Each material's crystal and surface energy, and an insulator's band edges, were calculated once beforehand, and aren't among this design's timed runs.", "check_against_measurements": {"summary": "The work of adhesion was compared with published wetting, mostly read at second hand (Harding 1970, Ogino 1973, Li 1992, Gladkikh 2015, and others). Nearly all is of liquid drops, whose works were divided by 0.78, the median ratio of the liquids' measured tensions to the calculated surface energies. On 46 pairs, changes were 0.73 J/m² off, against 0.84 for predicting none, but changes of substrate alone were no better than predicting none, and Fe, Co and Ni on silica came out about 1 J/m² too low. So the least change is supported only for a change of metal. A single contact angle, fitted to all pairs, does better, at 0.60. Pairs that reacted in the laboratory were left out, though some are allowed here, such as Ti on MgO. The angle was not scored, and the height and the barrier are unchecked. Three pairs that were found later, on Y₂O₃ and BaTiO₃, were missed by 0.4 to 0.6 J/m², and leave those figures nearly as they are. Only 16 of the listed crystals were compared, so the rest are unchecked, as are films of Sb, Bi and compounds.", "properties": {"work of adhesion": {"bar": "missed, with an error in a change of 0.73 J/m² where at most 0.45 was allowed, and 73% of signs right where 80% were needed", "least_change_taken_as_resolved": "0.8 J/m²"}}, "failed": {"a work of adhesion's change between two substrates": "an error in a change of 0.68 J/m², against a bar of 0.45 and 0.60 for predicting no change"}}, "known_limit": "The work to part is the strained film's, while the metal's surface energy is the unstrained one. The contact angle, the cap on the work of adhesion and any interface energy therefore mix the two, and may be biased where the strain changes the film's area by over 5%, as it does in this cell. The size of that bias wasn't calculated.", "work_of_adhesion_J_per_m2": 1.32, "work_to_part_J_per_m2": 1.32, "work_to_part_before_sides_relax_J_per_m2": 1.53, "work_to_part_by_PET_MAD_J_per_m2": 0.92, "given_back_as_sides_relax_J_per_m2": {"film": 0.08, "ceramic": 0.13}, "contact_angle_degrees": 120, "metal_surface_energy_J_per_m2": 2.67, "ceramic_surface_energy_mean_of_both_faces_J_per_m2": 0.92, "first_layer_above_highest_ceramic_atom_angstrom": 2.0, "first_layer_to_nearest_ceramic_atom": {"Rh–O": {"least_angstrom": 2.06, "mean_angstrom": 2.74, "film_atoms": 11, "film_atoms_near_the_least": 4, "near_means_within_angstrom": 0.35}, "Rh–La": {"least_angstrom": 2.92, "mean_angstrom": 3.39, "film_atoms": 11, "film_atoms_near_the_least": 4, "near_means_within_angstrom": 0.35}, "Rh–Si": {"least_angstrom": 3.23, "mean_angstrom": 3.92, "film_atoms": 11, "film_atoms_near_the_least": 5, "near_means_within_angstrom": 0.35}}, "in_the_top_angstrom_of_a_cell_of_the_bare_face": "5 O and 2 La", "area_angstrom2": 72.4, "film_principal_strains": [0.0662, -0.0062], "angle_as_laid_between_film_shortest_in_plane_bond_and_face_shortest_repeat_degrees": 18.0, "k_mesh": [4, 3, 1], "electron_barrier_with_HSE06_edges_eV": 3.21, "ceramic_HSE06_gap_on_its_mesh_eV": 6.28, "barrier_range_over_the_middle_atoms_eV": 0.35, "barrier_definition": "The bulk's HSE06 conduction edge, lined up on the electrostatic potential at the slab's middle atoms, less the slab's r²SCAN+rVV10 Fermi level. The range is the span of those atoms' line-ups. That span is between single sites of a thin, relaxed slab, and isn't the mean's error. In 173 test designs the innermost atoms alone moved the mean by at most about 0.25 eV.", "bulk_HSE06_and_r2SCAN_edges_seconds_on_16_CPUs": 377, "crystals": ["La₂SiO₅ is indexed in P21/c, with a = 9.288 Å, b = 7.463 Å, c = 7.031 Å, β = 108.5°, as DFT relaxed it. It started from the Materials Project's entry mp-5152, which PET-MAD relaxed first."], "structure_relaxed_by_PET_MAD": {"cell_angstrom": [[0.0, 7.463, 0.0], [-9.705, 0.0, 0.0], [0.0, 0.0, 31.068]], "elements": ["O", "O", "O", "O", "O", "La", "La", "Si", "Si", "La", "La", "O", "O", "O", "O", "O", "O", "O", "O", "O", "O", "La", "La", "Si", "Si", "La", "La", "O", "O", "O", "O", "O", "O", "O", "O", "O", "O", "La", "La", "Si", "Si", "La", "La", "O", "O", "O", "O", "O", "O", "O", "O", "O", "O", "La", "La", "Si", "Si", "La", "La", "O", "O", "O", "O", "O", "Rh", "Rh", "Rh", "Rh", "Rh", "Rh", "Rh", "Rh", "Rh", "Rh", "Rh", "Rh", "Rh", "Rh", "Rh", "Rh", "Rh", "Rh", "Rh", "Rh", "Rh", "Rh", "Rh", "Rh", "Rh", "Rh", "Rh", "Rh", "Rh", "Rh", "Rh", "Rh", "Rh", "Rh", "Rh", "Rh", "Rh", "Rh", "Rh", "Rh", "Rh", "Rh", "Rh", "Rh"], "positions_angstrom": [[-1.15, 0.616, 5.5], [-4.599, 3.894, 5.762], [-7.136, 2.738, 5.928], [-2.465, 5.598, 6.047], [-7.154, 6.542, 6.165], [-2.511, 2.685, 6.361], [-8.574, 0.905, 6.425], [-1.699, 6.926, 6.542], [-5.698, 3.066, 6.633], [-8.412, 4.7, 6.858], [-4.842, 6.151, 6.825], [-0.263, 2.878, 7.126], [-4.922, 1.775, 7.206], [-0.341, 6.518, 7.402], [-2.771, 0.322, 7.454], [-6.142, 4.211, 7.765], [-2.663, 3.203, 8.635], [-6.057, 7.144, 8.937], [-8.469, 0.986, 8.927], [-3.936, 5.603, 9.116], [-8.627, 4.664, 9.195], [-3.975, 1.092, 9.443], [-0.358, 2.798, 9.576], [-3.194, 4.318, 9.734], [-7.126, 0.577, 9.789], [-0.274, 6.537, 9.946], [-6.35, 4.889, 10.086], [-1.666, 0.945, 10.34], [-6.379, 1.868, 10.385], [-1.83, 4.703, 10.556], [-4.241, 3.455, 10.637], [-7.688, 6.955, 10.896], [-4.132, 0.534, 11.861], [-7.554, 4.018, 12.101], [-0.248, 2.755, 12.143], [-5.425, 5.636, 12.355], [-0.43, 6.528, 12.389], [-5.447, 2.574, 12.7], [-1.828, 0.957, 12.772], [-4.655, 6.899, 12.975], [-8.604, 3.143, 12.996], [-1.751, 4.653, 13.146], [-7.851, 6.401, 13.263], [-3.186, 2.805, 13.585], [-7.855, 1.858, 13.604], [-3.28, 6.493, 13.772], [-5.666, 0.297, 13.931], [-9.175, 4.242, 14.082], [-5.659, 3.085, 15.056], [-8.946, 7.249, 15.283], [-1.658, 1.066, 15.299], [-6.942, 5.56, 15.39], [-1.833, 4.635, 15.572], [-6.855, 1.148, 16.083], [-3.275, 2.823, 16.053], [-6.114, 4.345, 16.017], [-0.339, 0.622, 16.141], [-3.182, 6.541, 16.309], [-9.315, 4.781, 16.425], [-4.554, 0.905, 16.878], [-9.289, 1.874, 16.838], [-4.69, 4.792, 16.632], [-7.167, 3.555, 17.002], [-0.915, 6.892, 17.115], [-2.203, 2.538, 19.146], [-1.298, 7.195, 19.126], [-0.429, 4.497, 19.204], [-4.816, 3.178, 19.191], [-4.062, 0.58, 18.972], [-3.031, 5.1, 19.182], [-7.44, 3.836, 19.09], [-6.634, 1.11, 19.186], [-5.668, 5.894, 19.156], [-9.256, 1.838, 19.031], [-8.325, 6.525, 19.157], [-1.928, 4.046, 21.309], [-1.054, 1.328, 21.229], [-0.182, 6.112, 21.278], [-4.58, 4.75, 21.281], [-3.7, 2.004, 21.252], [-2.854, 6.835, 21.184], [-7.234, 5.402, 21.24], [-6.348, 2.7, 21.285], [-5.475, 7.441, 21.253], [-8.967, 3.34, 21.239], [-8.142, 0.698, 21.252], [-1.69, 5.642, 23.38], [-0.808, 2.928, 23.38], [0.074, 0.214, 23.38], [-4.337, 6.32, 23.38], [-3.454, 3.607, 23.38], [-2.572, 0.893, 23.38], [-6.983, 6.999, 23.38], [-6.101, 4.285, 23.38], [-5.219, 1.571, 23.38], [-8.748, 4.964, 23.38], [-7.866, 2.25, 23.38], [-2.278, 2.476, 25.568], [-1.396, 7.225, 25.568], [-0.514, 4.511, 25.568], [-4.925, 3.154, 25.568], [-4.043, 0.441, 25.568], [-3.16, 5.19, 25.568], [-7.572, 3.833, 25.568], [-6.689, 1.119, 25.568], [-5.807, 5.868, 25.568], [-9.336, 1.798, 25.568], [-8.454, 6.547, 25.568]]}, "structure_relaxed_by_DFT": {"cell_angstrom": [[0.0, 7.463, 0.0], [-9.705, 0.0, 0.0], [0.0, 0.0, 31.068]], "elements": ["O", "O", "O", "O", "O", "La", "La", "Si", "Si", "La", "La", "O", "O", "O", "O", "O", "O", "O", "O", "O", "O", "La", "La", "Si", "Si", "La", "La", "O", "O", "O", "O", "O", "O", "O", "O", "O", "O", "La", "La", "Si", "Si", "La", "La", "O", "O", "O", "O", "O", "O", "O", "O", "O", "O", "La", "La", "Si", "Si", "La", "La", "O", "O", "O", "O", "O", "Rh", "Rh", "Rh", "Rh", "Rh", "Rh", "Rh", "Rh", "Rh", "Rh", "Rh", "Rh", "Rh", "Rh", "Rh", "Rh", "Rh", "Rh", "Rh", "Rh", "Rh", "Rh", "Rh", "Rh", "Rh", "Rh", "Rh", "Rh", "Rh", "Rh", "Rh", "Rh", "Rh", "Rh", "Rh", "Rh", "Rh", "Rh", "Rh", "Rh", "Rh", "Rh", "Rh", "Rh"], "positions_angstrom": [[-1.15, 0.616, 5.5], [-4.599, 3.894, 5.762], [-7.136, 2.738, 5.928], [-2.465, 5.598, 6.047], [-7.154, 6.542, 6.165], [-2.511, 2.685, 6.361], [-8.574, 0.905, 6.425], [-1.699, 6.926, 6.542], [-5.698, 3.066, 6.633], [-8.412, 4.7, 6.858], [-4.842, 6.151, 6.825], [-0.263, 2.878, 7.126], [-4.922, 1.775, 7.206], [-0.341, 6.518, 7.402], [-2.771, 0.322, 7.454], [-6.142, 4.211, 7.765], [-2.663, 3.203, 8.635], [-6.057, 7.144, 8.937], [-8.469, 0.986, 8.927], [-3.936, 5.603, 9.116], [-8.627, 4.664, 9.195], [-3.975, 1.092, 9.443], [-0.358, 2.798, 9.576], [-3.194, 4.318, 9.734], [-7.126, 0.577, 9.789], [-0.274, 6.537, 9.946], [-6.35, 4.889, 10.086], [-1.666, 0.945, 10.34], [-6.379, 1.868, 10.385], [-1.83, 4.703, 10.556], [-4.241, 3.455, 10.637], [-7.688, 6.955, 10.896], [-4.128, 0.506, 11.847], [-7.538, 3.998, 12.1], [-0.236, 2.729, 12.148], [-5.44, 5.614, 12.367], [-0.423, 6.522, 12.387], [-5.443, 2.556, 12.676], [-1.83, 0.932, 12.749], [-4.653, 6.878, 12.964], [-8.588, 3.122, 12.995], [-1.727, 4.635, 13.124], [-7.83, 6.369, 13.254], [-3.173, 2.792, 13.564], [-7.827, 1.847, 13.613], [-3.278, 6.462, 13.765], [-5.654, 0.295, 13.918], [-9.15, 4.231, 14.078], [-5.62, 3.12, 15.052], [-8.933, 7.236, 15.28], [-1.658, 1.044, 15.272], [-6.894, 5.588, 15.418], [-1.838, 4.613, 15.546], [-6.854, 1.153, 16.036], [-3.276, 2.789, 15.984], [-6.102, 4.346, 16.041], [-0.335, 0.616, 16.117], [-3.177, 6.51, 16.274], [-9.304, 4.792, 16.402], [-4.534, 0.879, 16.829], [-9.291, 1.869, 16.819], [-4.709, 4.758, 16.772], [-7.183, 3.54, 16.984], [-0.922, 6.899, 17.104], [-2.203, 2.539, 19.128], [-1.294, 7.191, 19.108], [-0.429, 4.497, 19.184], [-4.816, 3.177, 19.154], [-4.066, 0.588, 18.942], [-3.034, 5.118, 19.168], [-7.443, 3.823, 19.066], [-6.627, 1.103, 19.158], [-5.687, 5.89, 19.119], [-9.276, 1.826, 19.012], [-8.325, 6.526, 19.145], [-1.942, 4.056, 21.3], [-1.047, 1.324, 21.203], [-0.181, 6.116, 21.257], [-4.588, 4.756, 21.272], [-3.704, 2.006, 21.23], [-2.845, 6.819, 21.182], [-7.231, 5.394, 21.222], [-6.344, 2.711, 21.257], [-5.467, 7.428, 21.231], [-8.975, 3.346, 21.219], [-8.135, 0.703, 21.238], [-1.696, 5.646, 23.342], [-0.814, 2.932, 23.342], [0.068, 0.218, 23.342], [-4.343, 6.324, 23.342], [-3.461, 3.61, 23.342], [-2.578, 0.897, 23.342], [-6.99, 7.003, 23.342], [-6.107, 4.289, 23.342], [-5.225, 1.575, 23.342], [-8.754, 4.967, 23.342], [-7.872, 2.254, 23.342], [-2.284, 2.48, 25.529], [-1.402, 7.229, 25.529], [-0.52, 4.515, 25.529], [-4.931, 3.158, 25.529], [-4.049, 0.444, 25.529], [-3.167, 5.193, 25.529], [-7.578, 3.836, 25.529], [-6.696, 1.123, 25.529], [-5.813, 5.872, 25.529], [-9.342, 1.801, 25.529], [-8.46, 6.55, 25.529]]}, "run_times": ["search of a film's placings with PET-MAD (108 atoms): 87 s on 16 vCPUs (AMD EPYC).", "r²SCAN+rVV10 relaxation of a slab, 5 runs (44 to 108 atoms): 45 to 413 s each on 16 vCPUs (AMD EPYC, Intel Xeon).", "r²SCAN+rVV10 levels of a slab (108 atoms): 208 s on 16 vCPUs (Intel Xeon)."]}